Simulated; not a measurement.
{"series": "Guests making the same hops into vacancies of amorphous Ru₅₀Ta₅₀, in which only the guest changes", "guest": "Au", "host": "amorphous Ru₅₀Ta₅₀", "what": "One Au atom on a site of Ru or Ta, hopping into a vacancy of that site's element beside it. A real glass needn't diffuse by vacancies, which can close up, above all when it's warm.", "method": "Plane-wave PAW DFT in our DFT code, in neutral cells at the host's own lattice, with a Gaussian smearing of 0.1 eV and no vibrational terms. r²SCAN relaxed the atoms to about 0.025 eV/Å, and ran climbing-image elastic bands to 0.06, at the one k-point (¼, ¼, ¼) and without the program's default test that a top has only one unstable direction. Its energies are single points with a search for lower electronic states, on a shifted 2×2×2 mesh, with a smooth cutoff centred on 510 eV, and are extrapolated to no smearing. PBEsol and RPBE have the same structures, scaled to the host's volume in that functional, with no relaxation or search of their own, so a very low barrier can come out negative. They start from r²SCAN's state, or for a foreign guest from V to Ni afresh, with a moment on it.", "search": "The learned potential PET-MAD-S 1.6 tried 24 random vacancies, each with up to three of its nearest like atoms. 15 stayed open at both ends of a hop with a barrier, and each took its easiest such hop. r²SCAN ran 12 of them for the host's own atom, and these are among those that it confirmed. So they aren't a fair sample of all its sites, and probably favour that atom over a guest. A guest starts from that atom's band. The potential also relaxed three bowed paths for it, and r²SCAN ran the lowest that went another way, if that was about as low. Other neighbours' hops, and the vacancy's way back round the guest, weren't tried.", "definitions": "The substitution energy is that of exchanging a host atom for the guest, with both elements as reservoirs. It and the binding count from any lower state to which the host relaxed once its atom was put back (host_settled_by_eV). A vacancy's formation energy is against its own element too. The binding is positive where the guest makes the vacancy cheaper to form. The barrier is the path's top over its start. The activation over the host's own atom is the guest's barrier, less that atom's on the same hop and less the binding. An element's reference is its crystal, relaxed in each functional: face-centred cubic Au; hexagonal close-packed Ru; body-centred cubic Ta. A rate is (kT/h) exp(−barrier/kT), with that prefactor assumed, for a guest that is already at the start. It ignores the hop back, and so is no rate of diffusion. Neighbours lie within 0.45 Å of the sum of the two covalent radii. Charges and volumes are Bader's, and are null where the program warned of unstable basins at or beside the guest, and for Be, whose charges proved erratic. Moments are Hirshfeld's, and in a host that is otherwise no magnet a small one on the cell alone may be an artefact. atoms_near lists those within 3.6 Å of the guest, by their x, y and z from it in Å. band is at the one k-point, and gives each image's distance of the guest from its start in Å, and its energy in eV. Of the other bands, an unfinished one was usually stopped as too high, so its top is no saddle, and one to no well ends under 0.05 eV below its top. band's_warnings are the program's own codes. estimated_change_at_a_relaxed_volume_eV comes from the pressures and the bulk modulus, and isn't included in any value.", "lab_check": "This missed its check. In 14 cases in glasses of metals alone, changes between guests in the main method's mean activation over the host's own atom were set against those in measured activation energies of diffusion (Hahn et al., 1987; Dörner and Mehrer, 1991; Sharma et al., 1994; Faupel et al., 2003). They were off by a mean of 0.28 eV, or 99% of their measured size, and 3 of the 6 over 0.3 eV had the right sign. No barrier, binding, substitution energy or vacancy's energy was checked by itself.", "known_errors": "Sites differ, and one guest's barriers in one host scatter by a median 60% of their mean. A missed path leaves a barrier too high. Twice as many bowed paths from another seed moved 48 barriers by a mean of 0.000 eV (0.0% of their mean size). Going from the one k-point to the mesh moved 1309 barriers of voids and vacancies by a mean of 0.05 eV (5% of their mean size), and a 3×3×3 mesh then moved 16 voids' barriers by a mean of 0.02 eV (1% of their mean size). VASP's r²SCAN, on the same structures, differed from 23 barriers by a mean of 0.005 eV (0.5% of their mean size). The test of a top's order left 13 voids' barriers unchanged, 12 of them in metallic glasses. Three more, in trial cells of nitrides, gave no comparison, as the repeat found a lower start. No larger cell was tried.", "the_host": {"cells": "3 periodic cells with no surface, chosen from four or five for a low energy and no strong Bragg peak, though so small a cell can be partly ordered or demixed. Learned potentials quenched them from the melt (NEP89, under 1 GPa, at about 9 K/ps; PET-MAD-S 1.6 at about 60 and 70 K/ps). The learned PET-MAD-S 1.6 annealed each briefly and kept whichever of 550 or more local disturbances, swaps of unlike atoms among them, lowered it, and r²SCAN relaxed it to about zero stress. Such a glass can still settle further, and a deposited film can be more porous, less pure or crystalline.", "atoms_in_a_cell": {"Ru": 50, "Ta": 50}, "in_r²SCAN_without_spin": {"density_g_cm3": 14.5, "one_cell's_rough_bulk_modulus_GPa": 250, "states_at_the_Fermi_level_per_eV_and_atom": 0.72, "mean_Bader_charges_e": {"Ru": -1.0, "Ta": 1.0}}}, "over_the_hops": {"on_Ru_sites": {"substitution_energy_eV": {"count": 2, "mean": {"r²SCAN": 0.55, "PBEsol": 0.43, "RPBE": 0.56}, "r²SCAN's_range": [0.37, 0.73], "r²SCAN's_standard_error": 0.18, "methods'_agreement_beyond_0.05_eV": {"on_each_member's_sign": {"agree": 2, "disagree": 0}, "on_each_pair's_order": {"agree": 1, "disagree": 0}}}, "binding_to_the_vacancy_eV": {"count": 1, "mean": {"r²SCAN": 0.24, "PBEsol": 0.25, "RPBE": 0.24}, "methods'_agreement_beyond_0.05_eV": {"on_each_member's_sign": {"agree": 1, "disagree": 0}}}, "barrier_eV": {"count": 1, "mean": {"r²SCAN": 0.87, "PBEsol": 0.83, "RPBE": 0.73}, "methods'_agreement_beyond_0.05_eV": {"on_each_member's_sign": {"agree": 1, "disagree": 0}}}, "activation_over_the_host's_own_atom_eV": {"count": 1, "mean": {"r²SCAN": -0.56, "PBEsol": -0.5, "RPBE": -0.55}, "methods'_agreement_beyond_0.05_eV": {"on_each_member's_sign": {"agree": 1, "disagree": 0}}}}, "on_Ta_sites": {"substitution_energy_eV": {"count": 2, "mean": {"r²SCAN": 0.72, "PBEsol": 0.65, "RPBE": 0.7}, "r²SCAN's_range": [0.32, 1.11], "r²SCAN's_standard_error": 0.4, "methods'_agreement_beyond_0.05_eV": {"on_each_member's_sign": {"agree": 2, "disagree": 0}, "on_each_pair's_order": {"agree": 1, "disagree": 0}}}, "binding_to_the_vacancy_eV": {"count": 2, "mean": {"r²SCAN": 0.11, "PBEsol": 0.08, "RPBE": 0.12}, "r²SCAN's_range": [0.1, 0.13], "r²SCAN's_standard_error": 0.01, "methods'_agreement_beyond_0.05_eV": {"on_each_member's_sign": {"agree": 2, "disagree": 0}, "on_each_pair's_order": {"agree": 0, "disagree": 0, "too_close_to_tell": 1}}}, "barrier_eV": {"count": 2, "mean": {"r²SCAN": 0.79, "PBEsol": 0.76, "RPBE": 0.72}, "r²SCAN's_range": [0.66, 0.93], "r²SCAN's_standard_error": 0.13, "methods'_agreement_beyond_0.05_eV": {"on_each_member's_sign": {"agree": 2, "disagree": 0}, "on_each_pair's_order": {"agree": 1, "disagree": 0}}}, "activation_over_the_host's_own_atom_eV": {"count": 2, "mean": {"r²SCAN": -0.15, "PBEsol": -0.06, "RPBE": -0.17}, "r²SCAN's_range": [-0.38, 0.07], "r²SCAN's_standard_error": 0.22, "methods'_agreement_beyond_0.05_eV": {"on_each_member's_sign": {"agree": 1, "disagree": 0, "too_close_to_tell": 1}, "on_each_pair's_order": {"agree": 1, "disagree": 0}}}}}, "hops": [{"hop": 1, "cell": 1, "between_sites_of": "Ru", "no_barrier": "The guest hardly rests at its start, as its path rises by under 0.05 eV, on the band or in the single points.", "no_binding": "The pair falls from its start with hardly any barrier, so that is no resting place.", "substitution_energy_eV": {"r²SCAN": 0.73, "PBEsol": 0.61, "RPBE": 0.73}, "barrier_of_the_host's_own_atom_eV": {"r²SCAN": 0.21, "PBEsol": 0.24, "RPBE": 0.19}, "vacancy's_formation_energy_with_no_guest_eV": {"r²SCAN": 2.15, "PBEsol": 2.3, "RPBE": 2.03}, "in_r²SCAN": {"with_no_vacancy": {"distance_from_the_site_Å": 0.1, "neighbours": {"Ru": {"count": 6, "shortest_Å": 2.65, "mean_Å": 2.81}, "Ta": {"count": 6, "shortest_Å": 2.61, "mean_Å": 2.83}}, "charge_e": -1.16, "volume_Å³": 18.6, "moment_μB": 0.0}, "at_the_start": {"neighbours": {"Ru": {"count": 5, "shortest_Å": 2.62, "mean_Å": 2.87}, "Ta": {"count": 6, "shortest_Å": 2.57, "mean_Å": 2.83}}, "charge_e": -1.16, "volume_Å³": 20.6, "moment_μB": 0.0, "atoms_near": "Ta 0.16 2.37 0.99; Ru -1.95 -1.42 -1.03; Ru 2.26 -1.24 -0.89; Ta 1.63 -0.73 2.09; Ru -1.20 -1.97 1.61; Ta 1.72 1.59 -1.62; Ta 0.01 -0.97 -2.69; Ta -2.62 0.59 1.15; Ru 2.64 1.25 0.72; Ta 0.14 -3.03 -0.28; Ru -0.59 0.36 3.08"}}}, {"hop": 2, "cell": 1, "between_sites_of": "Ta", "barrier_eV": {"r²SCAN": 0.66, "PBEsol": 0.62, "RPBE": 0.61}, "end_over_start_eV": {"r²SCAN": -0.27, "PBEsol": -0.3, "RPBE": -0.23}, "substitution_energy_eV": {"r²SCAN": 0.32, "PBEsol": 0.32, "RPBE": 0.34}, "binding_to_the_vacancy_eV": {"r²SCAN": 0.1, "PBEsol": 0.09, "RPBE": 0.12}, "activation_over_the_host's_own_atom_eV": {"r²SCAN": 0.07, "PBEsol": 0.06, "RPBE": 0.01}, "barrier_of_the_host's_own_atom_eV": {"r²SCAN": 0.49, "PBEsol": 0.47, "RPBE": 0.48}, "vacancy's_formation_energy_with_no_guest_eV": {"r²SCAN": 2.5, "PBEsol": 2.61, "RPBE": 2.3}, "log10_of_the_hop's_rate_per_s": {"100 °C": {"r²SCAN": 4.0, "PBEsol": 4.6, "RPBE": 4.7, "spread": 0.7}, "400 °C": {"r²SCAN": 8.2, "PBEsol": 8.5, "RPBE": 8.6, "spread": 0.4}}, "in_r²SCAN": {"with_no_vacancy": {"distance_from_the_site_Å": 0.2, "neighbours": {"Ru": {"count": 6, "shortest_Å": 2.74, "mean_Å": 2.9}, "Ta": {"count": 6, "shortest_Å": 2.65, "mean_Å": 2.93}}, "charge_e": -1.01, "volume_Å³": 19.8, "moment_μB": 0.0}, "at_the_start": {"neighbours": {"Ru": {"count": 6, "shortest_Å": 2.77, "mean_Å": 2.88}, "Ta": {"count": 6, "shortest_Å": 2.65, "mean_Å": 2.96}}, "charge_e": -0.97, "volume_Å³": 20.2, "moment_μB": 0.0, "atoms_near": "Ta 1.69 -0.49 -1.98; Ta -1.32 0.82 2.19; Ru -1.89 2.01 -0.27; Ru 1.36 -2.41 -0.08; Ru -2.75 -0.54 0.15; Ru 2.24 1.87 0.32; Ta -1.15 -2.58 0.94; Ru 0.28 -1.27 2.68; Ta 0.25 2.28 -1.96; Ru -1.10 -2.16 -1.82; Ta -1.73 0.16 -2.58; Ta 0.24 3.25 0.65; Ru 3.35 -0.36 -0.04"}, "at_the_top": {"neighbours": {"Ru": {"count": 5, "shortest_Å": 2.59, "mean_Å": 2.72}, "Ta": {"count": 5, "shortest_Å": 2.72, "mean_Å": 3.17}}, "charge_e": -0.7, "volume_Å³": 21.3, "moment_μB": 0.0, "atoms_near": "Ru -0.84 -1.72 1.75; Ru 1.28 2.14 -0.94; Ru 2.32 -0.24 -1.37; Ta -2.48 0.73 0.85; Ru 0.23 -2.48 -1.24; Ru -0.21 2.20 1.81; Ta 0.14 -0.46 -2.95; Ta -2.21 -2.54 -0.24; Ta 2.41 -2.36 0.29; Ta -0.87 3.23 -0.52"}, "moving_most_across_the_top": "the guest", "at_the_end": {"neighbours": {"Ru": {"count": 7, "shortest_Å": 2.63, "mean_Å": 2.84}, "Ta": {"count": 4, "shortest_Å": 2.77, "mean_Å": 3.0}}, "charge_e": -0.74, "volume_Å³": 20.0, "moment_μB": 0.0}, "jump_Å": 3.16, "neighbours_left_behind": 9, "other_atoms_that_moved_over_1_Å": [], "band": [[0.0, 0.0], [0.1, 0.06], [0.4, 0.18], [0.8, 0.32], [1.2, 0.58], [1.6, 0.66], [2.2, 0.45], [2.8, 0.03], [3.2, -0.22]], "moved_with_spin": false, "rise_in_the_cell's_pressure_from_start_to_top_GPa": 0.02, "estimated_change_at_a_relaxed_volume_eV": {"barrier": 0.0}}}, {"hop": 3, "cell": 2, "between_sites_of": "Ru", "barrier_eV": {"r²SCAN": 0.87, "PBEsol": 0.83, "RPBE": 0.73}, "end_over_start_eV": {"r²SCAN": 0.28, "PBEsol": 0.33, "RPBE": 0.29}, "substitution_energy_eV": {"r²SCAN": 0.37, "PBEsol": 0.24, "RPBE": 0.38}, "binding_to_the_vacancy_eV": {"r²SCAN": 0.24, "PBEsol": 0.25, "RPBE": 0.24}, "activation_over_the_host's_own_atom_eV": {"r²SCAN": -0.56, "PBEsol": -0.5, "RPBE": -0.55}, "barrier_of_the_host's_own_atom_eV": {"r²SCAN": 1.19, "PBEsol": 1.08, "RPBE": 1.04}, "vacancy's_formation_energy_with_no_guest_eV": {"r²SCAN": 2.29, "PBEsol": 2.21, "RPBE": 2.06}, "log10_of_the_hop's_rate_per_s": {"100 °C": {"r²SCAN": 1.1, "PBEsol": 1.7, "RPBE": 3.0, "spread": 1.9}, "400 °C": {"r²SCAN": 6.6, "PBEsol": 7.0, "RPBE": 7.7, "spread": 1.1}}, "in_r²SCAN": {"with_no_vacancy": {"distance_from_the_site_Å": 0.0, "neighbours": {"Ru": {"count": 5, "shortest_Å": 2.66, "mean_Å": 2.75}, "Ta": {"count": 7, "shortest_Å": 2.81, "mean_Å": 2.92}}, "charge_e": -1.14, "volume_Å³": 19.3, "moment_μB": 0.0}, "at_the_start": {"neighbours": {"Ru": {"count": 4, "shortest_Å": 2.72, "mean_Å": 2.76}, "Ta": {"count": 7, "shortest_Å": 2.78, "mean_Å": 2.91}}, "charge_e": -1.18, "volume_Å³": 20.9, "moment_μB": 0.0, "atoms_near": "Ru -0.90 -0.93 -2.39; Ru -0.08 0.23 2.72; Ta 0.52 -2.60 -0.83; Ru -1.93 1.48 -1.36; Ru 1.75 -1.59 1.50; Ta 2.40 1.16 0.86; Ta -2.67 -0.92 -0.39; Ta 0.12 2.88 -0.24; Ta -2.09 1.67 1.26; Ta 0.85 1.23 -2.58; Ta -0.96 -2.38 1.73"}, "at_the_top": {"neighbours": {"Ru": {"count": 4, "shortest_Å": 2.73, "mean_Å": 2.89}, "Ta": {"count": 5, "shortest_Å": 2.65, "mean_Å": 2.87}}, "charge_e": -0.98, "volume_Å³": 21.7, "moment_μB": 0.0, "atoms_near": "Ta 1.53 1.30 1.73; Ta -0.28 1.43 -2.22; Ta -0.58 -2.64 -0.21; Ru -1.95 -0.75 -1.75; Ru 0.87 -1.60 2.10; Ta -0.85 2.85 0.43; Ru -1.02 0.31 2.83; Ru 1.71 2.39 -0.73; Ta 2.31 -2.36 -0.34; Ru -2.91 1.64 -0.69"}, "moving_most_across_the_top": "the guest", "at_the_end": {"neighbours": {"Ru": {"count": 4, "shortest_Å": 2.8, "mean_Å": 2.91}, "Ta": {"count": 8, "shortest_Å": 2.77, "mean_Å": 2.97}}, "charge_e": -1.19, "volume_Å³": 21.4, "moment_μB": 0.0}, "jump_Å": 2.85, "neighbours_left_behind": 7, "other_atoms_that_moved_over_1_Å": [], "band": [[0.0, 0.0], [0.2, 0.12], [0.6, 0.56], [1.2, 0.89], [1.9, 0.67], [2.4, 0.42], [2.6, 0.26], [2.8, 0.39], [2.8, 0.42], [2.8, 0.22], [2.9, 0.13]], "moved_with_spin": false, "rise_in_the_cell's_pressure_from_start_to_top_GPa": -0.01, "estimated_change_at_a_relaxed_volume_eV": {"barrier": 0.0}}}, {"hop": 4, "cell": 3, "between_sites_of": "Ta", "barrier_eV": {"r²SCAN": 0.93, "PBEsol": 0.9, "RPBE": 0.84}, "end_over_start_eV": {"r²SCAN": -0.38, "PBEsol": -0.51, "RPBE": -0.35}, "substitution_energy_eV": {"r²SCAN": 1.11, "PBEsol": 0.98, "RPBE": 1.06}, "binding_to_the_vacancy_eV": {"r²SCAN": 0.13, "PBEsol": 0.08, "RPBE": 0.12}, "activation_over_the_host's_own_atom_eV": {"r²SCAN": -0.38, "PBEsol": -0.19, "RPBE": -0.36}, "barrier_of_the_host's_own_atom_eV": {"r²SCAN": 1.18, "PBEsol": 1.02, "RPBE": 1.07}, "vacancy's_formation_energy_with_no_guest_eV": {"r²SCAN": 3.33, "PBEsol": 3.53, "RPBE": 3.11}, "log10_of_the_hop's_rate_per_s": {"100 °C": {"r²SCAN": 0.4, "PBEsol": 0.7, "RPBE": 1.6, "spread": 1.2}, "400 °C": {"r²SCAN": 6.2, "PBEsol": 6.4, "RPBE": 6.9, "spread": 0.7}}, "in_r²SCAN": {"with_no_vacancy": {"distance_from_the_site_Å": 0.2, "neighbours": {"Ru": {"count": 8, "shortest_Å": 2.71, "mean_Å": 2.86}, "Ta": {"count": 6, "shortest_Å": 2.72, "mean_Å": 3.18}}, "charge_e": -0.74, "volume_Å³": 19.0, "moment_μB": 0.0}, "at_the_start": {"neighbours": {"Ru": {"count": 8, "shortest_Å": 2.7, "mean_Å": 2.86}, "Ta": {"count": 5, "shortest_Å": 2.71, "mean_Å": 3.11}}, "charge_e": -0.77, "volume_Å³": 19.7, "moment_μB": 0.0, "atoms_near": "Ru 1.03 0.34 -2.47; Ta 1.43 -0.22 2.29; Ru -1.44 2.35 0.04; Ru -2.64 0.01 0.84; Ru -2.16 -0.86 -1.64; Ru 0.85 -2.54 1.00; Ru 0.70 -2.16 -1.75; Ta 2.74 -1.14 -0.48; Ru 2.71 1.34 -0.05; Ru -1.03 1.25 2.60; Ta 0.85 2.59 1.66; Ta -1.48 1.50 -2.51; Ta 1.04 2.87 -1.42; Ru -1.51 -1.67 2.67"}, "at_the_top": {"neighbours": {"Ru": {"count": 6, "shortest_Å": 2.56, "mean_Å": 2.73}, "Ta": {"count": 2, "shortest_Å": 2.85, "mean_Å": 3.14}}, "charge_e": -0.58, "volume_Å³": 21.2, "moment_μB": 0.0, "atoms_near": "Ru 2.06 -1.38 0.65; Ru -2.05 1.46 0.65; Ru -1.50 0.93 -2.00; Ru -1.02 -0.21 2.48; Ru 1.51 -0.82 -2.16; Ta 2.00 1.16 1.66; Ru 1.39 1.83 -2.08; Ta 1.05 -3.13 -0.92; Ru -0.49 3.40 -0.40; Ta -0.51 -1.90 -2.95; Ru -0.30 2.71 2.32"}, "moving_most_across_the_top": "the guest", "at_the_end": {"neighbours": {"Ru": {"count": 7, "shortest_Å": 2.74, "mean_Å": 2.82}, "Ta": {"count": 5, "shortest_Å": 2.88, "mean_Å": 3.12}}, "charge_e": -0.67, "volume_Å³": 19.7, "moment_μB": 0.0}, "jump_Å": 3.32, "neighbours_left_behind": 10, "other_atoms_that_moved_over_1_Å": [], "band": [[0.0, 0.0], [0.2, 0.07], [0.6, 0.42], [1.0, 0.71], [1.7, 0.95], [2.3, 0.64], [3.1, -0.14], [3.3, -0.3]], "moved_with_spin": false, "rise_in_the_cell's_pressure_from_start_to_top_GPa": -0.02, "estimated_change_at_a_relaxed_volume_eV": {"barrier": 0.0}}}], "run_times": ["r²SCAN relaxations and elastic bands in our DFT code, for a hop into a vacancy, 4 runs (99 atoms): 35 to 49 s each on one H200.", "searches for lower electronic states, and single points in r²SCAN, PBEsol and RPBE, in our DFT code, 7 runs (99 to 100 atoms): 46 to 170 s each on one H200.", "a search for paths on the learned potential PET-MAD-S 1.6, 4 runs (99 atoms): 346 to 520 s each on 4 vCPUs (AMD EPYC).", "r²SCAN relaxations and elastic bands in our DFT code, for a hop into a vacancy, 4 runs (99 atoms): 897 to 4,127 s each on 16 vCPUs (AMD EPYC, Intel Xeon).", "searches for lower electronic states, and single points in r²SCAN, PBEsol and RPBE, in our DFT code (99 atoms): 188 s on one H100.", "r²SCAN relaxations in our DFT code, of a guest on the host's site, 4 runs (100 atoms): 291 to 483 s each on 8 vCPUs (AMD EPYC).", "searches for lower electronic states, and single points in r²SCAN, PBEsol and RPBE, in our DFT code, 7 runs (99 to 100 atoms): 2,125 to 11,638 s each on 16 vCPUs (AMD EPYC, AMD EPYC 9755, Intel Xeon, Intel Xeon 6975P-C).", "r²SCAN relaxation of an element's crystal in our DFT code, 3 runs (1 to 2 atoms): 7 to 12 s each on 8 vCPUs (AMD EPYC).", "PBEsol relaxation of an element's crystal in our DFT code, 3 runs (1 to 2 atoms): 7 to 9 s each on 8 vCPUs (AMD EPYC).", "RPBE relaxation of an element's crystal in our DFT code, 3 runs (1 to 2 atoms): 7 to 9 s each on 8 vCPUs (AMD EPYC)."]}